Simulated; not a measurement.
{"formula": "AgPN2", "space_group": "I-42d", "property": "dielectric response", "method": {"name": "r²SCAN perturbation theory, at 0 K", "program": "dft"}, "notes": ["The indices and the reflectance, at normal incidence, hold well below the gap and above the vibrations, and the polarisability is by Clausius and Mossotti's relation. A single permittivity is a mean over directions, and the single index and the reflectance follow from the mean electronic permittivity. The principal indices are listed lowest first, and the birefringence is their spread.", "Tensors have x along a and y in the plane of a and b, and a Born tensor is that of the atom at its site's listed position, with a row for each direction of the field.", "The listed frequencies are harmonic, at Γ and transverse, with each degenerate set given once. Stability away from Γ wasn't calculated.", "The static permittivity is for a cell that keeps its shape, so it leaves out any part from a piezoelectric strain.", "The remaining notes are on the crystal's structure and ground state.", "The gap in r²SCAN is typically 20 to 30% too narrow, by our tests."], "caution": "Some of these results are doubtful; see the notes after them.", "structure": {"cell": {"a": 4.868, "c": 7.447}, "sites": [["Ag", "4a", 0, 0, 0], ["P", "4b", 0, 0, 0.5], ["N", "8d", 0.3785, 0.25, 0.125]], "relaxed_in": "r²SCAN", "starting_structure": "a calculated one from the Alexandria database"}, "values": {"static_permittivity": 11.2, "electronic_permittivity": 5.52, "ionic_permittivity": 5.63, "refractive_index": 2.35, "principal_refractive_indices": [2.31, 2.367, 2.367], "birefringence": 0.057, "reflectance_below_the_gap": 0.162, "electronic_polarisability_Å3_per_formula_unit": 6.33, "static_permittivity_tensor": [[11.2, 0, 0], [0, 11.2, 0], [0, 0, 11.0]], "electronic_permittivity_tensor": [[5.6, 0, 0], [0, 5.6, 0], [0, 0, 5.34]], "born_charges_e": [{"site": "Ag", "mean": 1.22, "tensor": [[1.31, -0.02, 0], [0.02, 1.31, 0], [0, 0, 1.04]]}, {"site": "P", "mean": 4.39, "tensor": [[4.42, -0.21, 0], [0.21, 4.42, 0], [0, 0, 4.33]]}, {"site": "N", "mean": -2.8, "tensor": [[-2.25, 0, 0], [0, -3.47, 1.06], [0, 1.01, -2.69]]}], "infrared_active_frequencies_cm-1": [99, 136, 170, 325, 488, 531, 706, 1006, 1006], "permittivity_that_each_adds": [0.0, 0.43, 0.99, 0.21, 1.05, 1.2, 0.58, 0.76, 0.41], "other_optical_frequencies_cm-1": [97, 474, 510, 573, 664, 1099], "highest_polar_longitudinal_frequency_cm-1": 1131}, "ground_state": {"method": "r²SCAN", "program": "dft", "energy_above_hull_meV_per_atom": 114, "magnetic_order": "none"}, "notes_on_the_results": {"notes": ["The k-mesh may be coarse for the vibrations. It wasn't refined further, since a small error in their forces would change the static permittivity by under 4%.", "Of the 5.63 that the ions add to the mean permittivity, 1.20 comes from the vibration at 531 cm⁻¹ (kinetic energy 52% P and 47% N), 1.05 from that at 488 cm⁻¹ (71% N and 29% P) and 0.99 from that at 170 cm⁻¹ (35% P, 35% Ag and 29% N). The lowest vibration that adds 0.1 or more is at 136 cm⁻¹ (36% P, 35% Ag and 29% N), and adds 0.43. The polar vibrations' mean frequency, weighted by what each adds and taken over inverse squares, is 283 cm⁻¹.", "The lowest optical vibration's kinetic energy is 100% Ag, and the highest one's 100% N."], "on_the_method": {"known_error": "In our tests against measurements, in r²SCAN, electronic permittivities over 5, in transition metals' compounds, were typically 16% too high (12 crystals), and static ones under 20 in those compounds were 13% off (10, mostly measured at room temperature)."}}, "run_times": {"this_property": ["r²SCAN DFPT Γ-point phonons, permittivity and Born charges with their ground state (8 atoms, 5×5×5 k-mesh, further k-points of its own for the field's response): 36 s on 4 vCPUs (AMD EPYC)."]}}